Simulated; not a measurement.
{"formula": "Ag2FeGeS4", "space_group": "I-4", "property": "band gap and magnetic moments under pressure", "method": {"name": "r²SCAN, from cells of slightly less and more volume with the shape and atoms relaxed, at 0 K", "program": "dft", "known_error": "In our tests of r²SCAN on nine mostly stiff crystals without moments, the gap's dE/d ln V was on average 1.0 eV from the measured one and its dE/dP 7 meV per GPa, though a soft crystal's error per GPa can be many times that, and those tests say nothing of a magnet's slopes."}, "notes": ["The remaining notes are on the crystal's structure and ground state.", "r²SCAN can choose the wrong magnetic order, or give one to a crystal that really has none."], "caution": "Some of these results are doubtful; see the notes after them.", "structure": {"cell": {"a": 5.688, "c": 10.59}, "sites": [["Ag", "2a", 0, 0, 0], ["Ag", "2c", 0, 0.5, 0.25], ["Fe", "2b", 0, 0, 0.5], ["Ge", "2d", 0, 0.5, 0.75], ["S", "8g", 0.2086, 0.2564, 0.6264]], "relaxed_in": "r²SCAN", "starting_structure": "a calculated one from the Open Quantum Materials Database"}, "values": {"gap_slope_with_pressure_meV_per_GPa": 4.5, "gap_slope_with_log_volume_eV": -0.29, "least_direct_gap_slope_with_log_volume_eV": -0.33, "log_moment_slope_with_log_volume": 0.13, "hydrostatic_bulk_modulus_GPa": 65.1}, "ground_state": {"method": "r²SCAN", "program": "dft", "energy_above_hull_meV_per_atom": 0, "band_gap_eV": 0.7, "magnetic_order": "antiferromagnetic"}, "notes_on_the_results": {"notes": ["With 2% less and more volume (steps of 0.02 in ln V), and the shape and atoms relaxed, in the same magnetic order, the pressure changes by +1.36 and −1.24 GPa, which is a bulk modulus of 65.1 GPa. Each 1% of volume changes a by 0.32% and c by 0.36%.", "The r²SCAN gap changes by +4 meV when squeezed and by −8 meV when stretched, so dE/d ln V is −0.29 eV and dE/dP is 4.5 meV per GPa. The two sides differ, so that slope is rough.", "The least direct gap changes by +5 meV when squeezed and by −9 meV when stretched, so its dE/d ln V is −0.33 eV and its dE/dP is 5.1 meV per GPa. The two sides differ, so that slope is rough.", "The integral of the spin density's size, which is 0.49 μB per atom, changes by −0.28% when squeezed and by +0.26% when stretched, so d ln m/d ln V is 0.13.", "A slope of under 1 eV in the volume is within the method's error, so even its sign is unsure.", "The remaining notes are on the crystal's structure and ground state.", "Without a U, the gap in r²SCAN of a compound with moments on an open d shell can be several times too narrow."]}, "run_times": {"this_property": ["r²SCAN relaxation in a fixed cell, 9 runs (16 atoms, 126 k-points, spin-polarised): from 33 s (1 step) to 88 s (5 steps) on 16 vCPUs (AMD EPYC), summing to 10 min.", "r²SCAN single point with band energies, 3 runs (16 atoms, 126 k-points, spin-polarised): from 41 s (bands at 63 k-points) to 52 s (bands at 96 k-points) on 16 vCPUs (AMD EPYC), summing to 2.4 min.", "Together these used 3.3 vCPU-hours."]}}